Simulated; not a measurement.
{"formula": "Si", "space_group": "Fd-3m", "property": "sound speeds, the Debye temperature, and rough estimates of the thermal conductivity", "method": {"name": "Christoffel's equation for sound, starting from the crystal as relaxed in r²SCAN+rVV10", "program": "dft", "run_in": "r²SCAN+rVV10", "by_quantity": ["Debye temperature, longitudinal speed of sound, transverse speed of sound: r²SCAN+rVV10, from the elastic constants"], "in_general": "The elastic constants, from strained cells in the ground state's own method, give the speeds and the Debye temperature. Cahill's model gives the conductivity of a glass, and Slack's formula a rough one for the crystal, with no scattering calculated and the anharmonicity guessed from Poisson's ratio. In our test on 51 measured crystals, with r²SCAN's elastic constants, Slack's was typically off by a factor of 2.6, either way. The ground state's own program gives the stresses. Our own scripts fit the elastic constants to them, and apply the published formulas."}, "values": {"longitudinal_sound_speed_of_a_polycrystal_in_km/s": 9.03, "shear_sound_speed_of_a_polycrystal_in_km/s": 5.42, "Debye_mean_of_the_sound_speeds_in_km/s": 5.97, "highest_sound_speed_in_any_direction_in_km/s": 9.43, "lowest_sound_speed_in_any_direction_in_km/s": 4.76, "acoustic_impedance_of_a_polycrystal_in_MRayl": 21.0, "Debye_temperature_from_the_elastic_constants_in_K": 654, "least_lattice_thermal_conductivity_at_300_K_by_Cahill's_model_in_W/(m_K)": 1.15, "lattice_thermal_conductivity_at_300_K_by_Slack's_formula_in_W/(m_K)": 78.8}, "structure": {"origin_choice": 2, "cell": {"a": 5.436}, "sites": [["Si", "8a", 0.125, 0.125, 0.125]], "relaxed_in": "r²SCAN+rVV10", "starting_structure": "a measured one from the Crystallography Open Database"}, "notes_on_the_results": {"notes": ["Sound, from the elastic constants by the DFT code's r²SCAN+rVV10: in a polycrystal 9.03 km/s lengthwise and 5.42 in shear, from a bulk modulus of 98.5 GPa, a shear modulus of 68.2 GPa and a density of 2.32 g/cm³. Its acoustic impedance is 21.0 MRayl.", "The three waves' speeds in km/s are 8.52, 5.91 and 5.91 along a. Over all directions they range from 4.76 to 9.43.", "Debye temperature: 654 K, from a mean speed of 5.97 km/s, which is over the single crystal's directions and weights the slowest waves most.", "Cahill's model gives 1.15 W/(m K) at 300 K for the conductivity that its lattice would have as a glass, which is roughly the least that it could have.", "Slack's formula gives 79 W/(m K) at 300 K, for 2 atoms in the primitive cell and a Grüneisen parameter of 1.36, which is only guessed from Poisson's ratio, 0.22. No scattering of phonons was calculated."]}, "run_times": {"this_calculation": ["r²SCAN+rVV10 relaxation in a fixed cell for the elastic constants, 2 runs (2 atoms, 11×11×11 k-mesh, 3 steps): 7 s each on 4 vCPUs (Intel Xeon)."]}}